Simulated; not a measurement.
{"material": "amorphous Y₀.₆Hf₀.₄O₁.₄₆N₀.₁₆ on monolayer WS₂", "family": "amorphous insulators on monolayer channels", "design": {"channel": "WS2", "host": "Y", "guest": "Hf", "share": 0.4, "nitrogen": 0.1}, "what": "one cell of amorphous Y₀.₆Hf₀.₄O₁.₄₆N₀.₁₆", "formula": "Hf15Y22N6O54", "method": "Quenched from the melt with the learned potential PET-MAD, which also gave the vibrations, and relaxed with its cell in r²SCAN (our DFT code). The gap with vibrations is from one snapshot, so its difference from the gap at rest is noisy. A gap is at Γ. It passes over one filled level for every 20 anions, and up to as many empty ones that are spread over fewer than ten atoms. The optical permittivity is from r²SCAN in VASP.", "check_against_measurements": {"summary": "This method failed its check, against 20 barriers for holes by photoemission on MoS₂ and WS₂ of one or more layers. A change of insulator was 1.31 eV off (root mean square), where 0.5 was allowed and predicting no change gives 1.28. The values were 1.0 eV off, and the worst, one each of TiO₂ and ZnO, 2.5 eV. Three changes of channel on silica were 0.95 eV off, against 0.57. Six conduction edges by internal photoemission were from 0.4 eV too low to 1.4 eV too high. These figures are from before hydrogen was tethered to the anions in the melt. The channel's gap, which the barrier for electrons subtracts, is unchecked, as are the density, the permittivity and the bonds.", "properties": {}}, "caveats": ["By our own rule, a cell is partly crystallised if its cations' strongest Bragg peak is over half a perfect crystal's. Glassy ones have 0.15 to 0.4 of it, and some lie between.", "The hybrid's gaps of these glasses can miss those of real films by about 2 eV either way. Silica's is 9.9 eV against a measured 8.9 (Afanas'ev and Stesmans, 2000)."], "quench_ps": 14.4, "partly_crystallised": false, "density_g_cm3": 6.75, "optical_permittivity_zz": 4.276, "gap_ev": {"r2scan": 3.786, "hse06": 4.647, "dielectric_dependent_pbe0": 5.254, "dielectric_dependent_pbe0_with_vibrations": 5.319}, "cations": {"Hf": {"anions_around": 5.933, "median_bond_angstrom": 2.107}, "Y": {"anions_around": 6.545, "median_bond_angstrom": 2.339}}, "largest_force_left_ev_angstrom": 0.031, "structure_from_learned_potential": {"lattice_angstrom": [[11.194, 0.0, 0.0], [0.0, 11.194, 0.0], [0.0, 0.0, 11.194]], "sites_fractional": [["Hf", 0.0724, 0.3126, 0.0839], ["O", 0.3539, 0.9604, 0.5024], ["N", 0.622, 0.4969, 0.1121], ["Y", 0.6872, 0.3558, 0.596], ["Hf", 0.0564, 0.0842, 0.3111], ["Y", 0.0765, 0.8716, 0.1175], ["Y", 0.8267, 0.5589, 0.0629], ["Y", 0.8538, 0.7844, 0.3268], ["O", 0.458, 0.9537, 0.0359], ["O", 0.2692, 0.3609, 0.7256], ["O", 0.1435, 0.4459, 0.9707], ["Y", 0.1451, 0.3796, 0.378], ["O", 0.6791, 0.2061, 0.7667], ["O", 0.0183, 0.6877, 0.0551], ["O", 0.0712, 0.0872, 0.5023], ["Y", 0.3269, 0.0965, 0.1036], ["Y", 0.3628, 0.8406, 0.8987], ["O", 0.3703, 0.7376, 0.43], ["Hf", 0.4771, 0.5841, 0.0456], ["Y", 0.831, 0.1228, 0.1275], ["O", 0.8539, 0.4386, 0.9033], ["O", 0.8252, 0.587, 0.2552], ["O", 0.905, 0.3581, 0.1367], ["O", 0.0194, 0.0557, 0.1358], ["Y", 0.6017, 0.869, 0.1722], ["Hf", 0.6012, 0.0929, 0.6464], ["O", 0.9518, 0.1463, 0.7623], ["O", 0.9778, 0.3459, 0.4642], ["Y", 0.3373, 0.2121, 0.8253], ["Hf", 0.8307, 0.2662, 0.8554], ["Hf", 0.0674, 0.0689, 0.8909], ["O", 0.1972, 0.095, 0.7697], ["Y", 0.3956, 0.1318, 0.3987], ["O", 0.2384, 0.022, 0.2691], ["Hf", 0.1662, 0.5894, 0.0941], ["Hf", 0.7966, 0.8456, 0.9366], ["O", 0.5148, 0.712, 0.921], ["Hf", 0.2494, 0.506, 0.8252], ["O", 0.5299, 0.4142, 0.6768], ["N", 0.1073, 0.5981, 0.7279], ["Hf", 0.5157, 0.846, 0.4675], ["O", 0.3346, 0.5211, 0.145], ["O", 0.5285, 0.9696, 0.3294], ["O", 0.2404, 0.5411, 0.4541], ["O", 0.1914, 0.19, 0.984], ["Y", 0.7031, 0.0883, 0.3859], ["Y", 0.8417, 0.3692, 0.3185], ["O", 0.7262, 0.5573, 0.6885], ["O", 0.8967, 0.16, 0.3218], ["N", 0.7994, 0.1218, 0.5618], ["O", 0.1316, 0.2389, 0.2391], ["O", 0.7433, 0.7435, 0.0757], ["Y", 0.0764, 0.7671, 0.8483], ["O", 0.2829, 0.2774, 0.4621], ["Y", 0.3854, 0.4115, 0.5544], ["Hf", 0.2173, 0.6713, 0.6038], ["O", 0.4298, 0.203, 0.2228], ["N", 0.7109, 0.4886, 0.4406], ["O", 0.259, 0.8084, 0.7296], ["O", 0.642, 0.9463, 0.5502], ["N", 0.6474, 0.7395, 0.372], ["O", 0.0288, 0.8923, 0.3097], ["O", 0.878, 0.7078, 0.8458], ["O", 0.4763, 0.4981, 0.3683], ["O", 0.4174, 0.4864, 0.9035], ["Y", 0.227, 0.8561, 0.3662], ["O", 0.1334, 0.8042, 0.5228], ["Hf", 0.3522, 0.6056, 0.3093], ["Hf", 0.7103, 0.652, 0.5346], ["O", 0.56, 0.7192, 0.6056], ["Hf", 0.6342, 0.574, 0.2909], ["N", 0.5504, 0.2016, 0.5165], ["Y", 0.1898, 0.9687, 0.627], ["O", 0.8495, 0.7663, 0.5284], ["O", 0.2506, 0.672, 0.9449], ["O", 0.9548, 0.9196, 0.9613], ["Y", 0.567, 0.2983, 0.1213], ["O", 0.9585, 0.203, 0.9739], ["O", 0.8707, 0.3477, 0.6855], ["Y", 0.537, 0.5891, 0.7578], ["O", 0.4655, 0.0593, 0.7655], ["O", 0.4554, 0.203, 0.981], ["O", 0.214, 0.7222, 0.2182], ["O", 0.3539, 0.5816, 0.6826], ["O", 0.7717, 0.9468, 0.2658], ["O", 0.7239, 0.9387, 0.7976], ["Hf", 0.9517, 0.2058, 0.5852], ["O", 0.6968, 0.2375, 0.252], ["O", 0.4848, 0.6914, 0.2005], ["Y", 0.5944, 0.0757, 0.9213], ["O", 0.7135, 0.221, 0.9965], ["O", 0.1922, 0.9293, 0.9667], ["Y", 0.9104, 0.5352, 0.7476], ["O", 0.713, 0.9784, 0.0405], ["O", 0.1006, 0.4677, 0.2056], ["Y", 0.8486, 0.9331, 0.6455], ["O", 0.0259, 0.9225, 0.7387]]}, "structure_after_r2scan": {"lattice_angstrom": [[11.074, -0.167, 0.507], [-0.167, 11.013, 0.087], [0.507, 0.087, 11.285]], "sites_fractional": [["Hf", 0.0553, 0.3084, 0.0786], ["O", 0.3611, 0.9747, 0.4845], ["N", 0.5998, 0.4986, 0.1095], ["Y", 0.6708, 0.3322, 0.6049], ["Hf", 0.0428, 0.1123, 0.3211], ["Y", 0.0705, 0.9034, 0.1313], ["Y", 0.8095, 0.5647, 0.0448], ["Y", 0.8505, 0.7668, 0.2983], ["O", 0.4519, 0.9672, 0.0441], ["O", 0.2294, 0.3761, 0.7421], ["O", 0.104, 0.4679, 0.993], ["Y", 0.2351, 0.3574, 0.3245], ["O", 0.6971, 0.1883, 0.7637], ["O", 0.9912, 0.7108, 0.1237], ["O", 0.0929, 0.0641, 0.5024], ["Y", 0.3044, 0.1188, 0.1006], ["Y", 0.379, 0.8648, 0.8921], ["O", 0.3489, 0.7492, 0.449], ["Hf", 0.453, 0.5818, 0.055], ["Y", 0.8162, 0.1267, 0.1228], ["O", 0.8526, 0.4401, 0.8864], ["O", 0.8084, 0.5685, 0.2385], ["O", 0.882, 0.3444, 0.136], ["O", 0.0088, 0.0837, 0.143], ["Y", 0.5975, 0.8693, 0.1584], ["Hf", 0.6618, 0.0391, 0.6554], ["O", 0.9977, 0.1816, 0.7542], ["O", 0.0409, 0.2895, 0.4229], ["Y", 0.357, 0.2709, 0.8301], ["Hf", 0.8421, 0.2675, 0.8448], ["Hf", 0.0868, 0.0846, 0.8803], ["O", 0.2522, 0.1111, 0.7779], ["Y", 0.4528, 0.1412, 0.3947], ["O", 0.2058, 0.0108, 0.2428], ["Hf", 0.1348, 0.602, 0.1274], ["Hf", 0.807, 0.8545, 0.9198], ["O", 0.4953, 0.7046, 0.921], ["Hf", 0.2174, 0.522, 0.8416], ["O", 0.4942, 0.3841, 0.6934], ["N", 0.1, 0.6141, 0.7397], ["Hf", 0.5163, 0.8384, 0.4657], ["O", 0.3014, 0.5189, 0.1728], ["O", 0.5418, 0.9581, 0.3283], ["O", 0.2275, 0.5417, 0.4708], ["O", 0.1909, 0.218, 0.9732], ["Y", 0.7254, 0.0624, 0.3872], ["Y", 0.8877, 0.3931, 0.3193], ["O", 0.7096, 0.5512, 0.6905], ["O", 0.8766, 0.1799, 0.3117], ["N", 0.8439, 0.0873, 0.5582], ["O", 0.1491, 0.2383, 0.2102], ["O", 0.7252, 0.7435, 0.0531], ["Y", 0.0879, 0.7865, 0.8584], ["O", 0.3119, 0.2648, 0.4732], ["Y", 0.3538, 0.4217, 0.5693], ["Hf", 0.2211, 0.6845, 0.6093], ["O", 0.3904, 0.2384, 0.2304], ["N", 0.701, 0.4712, 0.4438], ["O", 0.2703, 0.8215, 0.7304], ["O", 0.6658, 0.9106, 0.5288], ["N", 0.637, 0.7175, 0.3662], ["O", 0.9996, 0.9143, 0.3372], ["O", 0.8922, 0.6975, 0.868], ["O", 0.4465, 0.4913, 0.3665], ["O", 0.3847, 0.4775, 0.9162], ["Y", 0.2044, 0.8812, 0.3827], ["O", 0.1174, 0.8164, 0.5512], ["Hf", 0.3364, 0.6267, 0.3218], ["Hf", 0.7022, 0.6403, 0.5314], ["O", 0.5441, 0.7042, 0.603], ["Hf", 0.6232, 0.549, 0.2985], ["N", 0.5943, 0.1578, 0.5316], ["Y", 0.2276, 0.9964, 0.6346], ["O", 0.8622, 0.7269, 0.5067], ["O", 0.2223, 0.6815, 0.9667], ["O", 0.9625, 0.9277, 0.9646], ["Y", 0.5628, 0.2961, 0.1224], ["O", 0.9543, 0.2012, 0.9648], ["O", 0.8732, 0.3504, 0.6577], ["Y", 0.5188, 0.581, 0.7645], ["O", 0.5157, 0.9868, 0.7785], ["O", 0.4538, 0.2181, 0.9823], ["O", 0.1954, 0.725, 0.253], ["O", 0.3419, 0.5876, 0.6967], ["O", 0.7788, 0.9327, 0.2348], ["O", 0.7775, 0.9141, 0.7558], ["Hf", 0.9757, 0.2063, 0.5811], ["O", 0.6433, 0.1798, 0.2457], ["O", 0.4612, 0.7024, 0.1942], ["Y", 0.5873, 0.0861, 0.925], ["O", 0.7133, 0.2315, 0.9892], ["O", 0.1974, 0.95, 0.9694], ["Y", 0.9036, 0.5494, 0.7321], ["O", 0.712, 0.9827, 0.0151], ["O", 0.0661, 0.4618, 0.2307], ["Y", 0.9335, 0.907, 0.5914], ["O", 0.0553, 0.9497, 0.7481]]}, "run_times": ["r²SCAN and HSE06 on the channel in our DFT code, 2 runs (3 to 12 atoms): 22 to 28 s each on 16 vCPUs (AMD EPYC, Intel Xeon).", "melt, quench and vibrations of the glass with PET-MAD, 6 runs (97 atoms): 1,439 to 2,413 s each on 4 vCPUs (AMD EPYC).", "r²SCAN relaxation of the glass in our DFT code, 6 runs (97 atoms): 101 to 722 s each on 16 vCPUs (AMD EPYC, Intel Xeon).", "levels of the glass in our DFT code, once with HSE06 and twice with dielectric-dependent PBE0, 6 runs (97 atoms): 387 to 1,169 s each on 16 vCPUs (AMD EPYC, Intel Xeon).", "melt and quench of the film with PET-MAD, 16 runs (122 atoms): 1,320 to 3,031 s each on 4 vCPUs (AMD EPYC).", "relaxation of the sheet on the film with PET-MAD and D3, 16 runs (158 atoms): 363 to 605 s each on 4 vCPUs (AMD EPYC).", "r²SCAN+rVV10 relaxation of the stack in our DFT code, 15 runs (158 atoms): 81 to 156 s each on 16 vCPUs (AMD EPYC, Intel Xeon).", "r²SCAN+rVV10 relaxation of the stack in our DFT code, with no result as it stopped with an error, 2 runs: 309 to 461 s each on 16 vCPUs (AMD EPYC)."]}